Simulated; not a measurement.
{"formula": "Mn2RhSi", "space_group": "I-4m2", "property": "optical response and colour of a metal", "method": {"name": "r²SCAN", "program": "dft", "known_error": "In our tests on 21 metals, its reflectance near 633 nm missed the measured one by 4 percentage points in the median, but by 19 to 28 in copper, TiN and AuAl₂, and in an earlier test by 38 in VN."}, "notes": ["The spectrum is that of independent particles, without local fields or spin–orbit coupling. The free electrons' damping isn't calculated, but taken as 0.1 eV. The transitions between bands are smeared by 0.1 eV, and their lifetimes, which would smooth peaks and dips, are left out.", "A reflectance is a flat surface's at normal incidence, and the colour is that of its mirror reflection in daylight. They and ε are means over polarisations. The film is free-standing and has that mean ε, and the sunlight is AM1.5G. The sphere is far smaller than the wavelength, and a value for a range is a mean over photon energy.", "These are the figures of the magnetic order that is given, and can change much with that order. The plasma energy and colour can be far off if the moments are false. Its magnetic order, with its orbitals, has less symmetry than the structure, and so adds to any difference between polarisations. Domains, or warmth, would average that part out.", "The lowest plasmon is taken as the first energy at which ε₁ rises through zero with an ε₂ under 2, or under 5 if that zero is sharp. The strongest peak of energy loss can lie far higher. Over 8 eV ε₁ often grazes zero, so the plasmon can be many eV wide, and another zero could have counted. Its energy hasn't been tested against measurement.", "The remaining notes are on the crystal's structure and ground state.", "r²SCAN can give a metal moments that are too large, or that the real one lacks, and can choose the wrong order.", "r²SCAN's large moments on Mn made several metals' volumes over 5% too large in our tests."], "caution": "The crystal's structure or ground state is in some doubt; see the notes after the results.", "values": {"unscreened_plasma_energy_of_free_electrons_eV": 2.29, "polarisation_of_plasmon_and_onset": "along c", "lowest_plasmon_eV": 17.61, "interband_onset_eV": null, "reflectance_percent": {"450 nm": 51, "550 nm": 53, "633 nm": 54, "650 nm": 54}, "permittivity_at_633_nm": {"ε1": 8.4, "ε2": 26}, "interband_ε2": {"0.5 eV": 40, "0.75 eV": 39, "1 eV": 27, "1.25 eV": 25, "1.5 eV": 31, "2 eV": 25, "3 eV": 20, "5 eV": 9.0}, "colour_CIELAB": {"L*": 78, "a*": 0, "b*": 1, "C*": 1}, "sunlight_absorbed_by_an_opaque_piece_percent": 46, "daylight_through_a_10_nm_film_percent": 18, "width_of_hyperbolic_range_eV": null, "absorption_of_a_small_sphere_in_water_um2_per_um3": {"400 to 700 nm": 11, "700 to 1350 nm": 3.7}, "mean_interband_ε2_from_800_to_2500_nm": 32}, "structure": {"cell": {"a": 3.853, "c": 7.102}, "sites": [["Mn", "2a", 0, 0, 0], ["Mn", "2c", 0, 0.5, 0.25], ["Rh", "2b", 0, 0, 0.5], ["Si", "2d", 0, 0.5, 0.75]], "relaxed_in": "r²SCAN", "starting_structure": "a calculated one from the Alexandria database"}, "ground_state": {"method": "r²SCAN", "program": "dft", "energy_above_hull_meV_per_atom": 72, "magnetic_order": "antiferromagnetic"}, "notes_on_the_results": {"notes": ["The plasmon is given for light polarised along c, where the crystal conducts best. That polarisation's ε₁ first rises through zero at 0.25 eV, but with an ε₂ of 66 that is too damped to count as a plasmon. The lowest zero that is sharp, or has little loss, is the plasmon at 17.61 eV.", "Up to 8 eV, the mean ε₂ of the transitions between bands has a local peak of 31 at 1.5 eV. For light polarised along c, the ε₂ of the transitions between bands is already over 1 at 0.3 eV, the lowest energy that is looked at, so no onset is given. A clear window, in which it stays under 1 just above the plasmon, is looked for only where the plasmon lies under 5 eV.", "At 633 nm, depending on the polarisation, the reflectance runs from 51 to 57%, a contrast of 5 points by the unrounded values.", "The absorption of a small sphere of it in water has no strong, clear peak between 0.5 and 5 eV, but rises to 58 μm² per μm³ by 5 eV. The sphere's plasmon needs ε₁ near −3.5 and a small ε₂.", "From 2.98 eV to 3.50 eV, ε₁ is negative for one polarisation and positive for another, and that is the widest of several such stretches. But to count as hyperbolic it has to be larger in size than ε₂ in both, and no such range is 0.05 eV wide. Within that stretch it comes nearest at 3.12 eV, where ε is 1.4 + 18i across c and −2.6 + 22i along c.", "The order of its spins splits polarisations that the structure makes alike, so its contrast between polarisations and any hyperbolic range may owe something to that order, and aren't given as values.", "The remaining notes are on the crystal's structure and ground state.", "In its magnetic order, a distortion strains the crystal by up to 2.0% and shifts atoms by up to 0.05 Å, which is averaged out in the structure that is given."]}, "run_times": {"this_property": ["r²SCAN single point with independent-particle optics (8 atoms, 882 k-points, 116 bands, k·p interpolation between the k-points, spin-polarised): 99 s on 16 vCPUs (AMD EPYC)."]}}